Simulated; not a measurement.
{"formula": "WMo2Se2S4", "space_group": "P-6m2", "property": "electric field gradients and quadrupole couplings", "method": {"name": "r²SCAN+rVV10", "program": "dft", "known_error": "In our tests on 74 crystals, 83 quadrupole couplings of various elements lay typically 10% from the measured ones, and within 25% four times in five, though small ones can be far off."}, "notes": ["The gradients are for atoms at rest. Vzz is the tensor's principal value of largest size. A coupling is the size of eQVzz/h, for the isotope's tabulated quadrupole moment Q (Stone, IAEA, INDC(NDS)-0833, 2021). A site's number counts its element's sites in the structure's order.", "Spin–orbit coupling is left out, which can move the gradients at and beside W. In our tests it moved some heavy elements' by next to nothing, and Bi's in Bi₂Se₃ by over half.", "We haven't compared a gradient at W with measurement, so the known error doesn't cover it.", "The remaining notes are on the crystal's structure and ground state.", "With spin–orbit coupling a gap in r²SCAN+rVV10 is usually too narrow, so it needn't be nearer the real one than the gap without."], "caution": "The crystal's structure or ground state is in some doubt; see the notes after the results.", "structure": {"cell": {"a": 3.214, "c": 19.597}, "sites": [["W", "1a", 0, 0, 0], ["Mo", "2h", "1/3", "2/3", 0.327], ["Se", "2h", "1/3", "2/3", 0.0866], ["S", "2g", 0, 0, 0.2483], ["S", "2g", 0, 0, 0.4057]], "relaxed_in": "r²SCAN+rVV10", "starting_structure": "a calculated one from the Alexandria database"}, "values": {"sites": {"W": {"Vzz_1e21_V_per_m2": -14.1, "asymmetry": 0.0}, "Mo": {"Vzz_1e21_V_per_m2": -8.19, "asymmetry": 0.0, "isotope": "95Mo", "quadrupole_coupling_size_MHz": 4.36, "highest_NQR_line_MHz": 1.31}, "Se": {"Vzz_1e21_V_per_m2": -6.94, "asymmetry": 0.0}, "S1": {"Vzz_1e21_V_per_m2": -5.67, "asymmetry": 0.0, "Vzz_axis": "along c", "isotope": "33S", "quadrupole_coupling_size_MHz": 9.52, "highest_NQR_line_MHz": 4.76}, "S2": {"Vzz_1e21_V_per_m2": -5.93, "asymmetry": 0.0, "Vzz_axis": "along c", "isotope": "33S", "quadrupole_coupling_size_MHz": 9.95, "highest_NQR_line_MHz": 4.97}}}, "ground_state": {"method": "r²SCAN+rVV10", "program": "dft", "energy_above_hull_meV_per_atom": 41, "magnetic_order": "none"}, "notes_on_the_results": {"notes": ["By Löwdin's projections, S1's p orbital along the axis of Vzz holds 1.55 electrons, and the two across it 1.39 each on average; S2's p orbital along the axis of Vzz holds 1.56 electrons, and the two across it 1.38 each on average. These counts move charge from anions to cations, so they compare only between sites with like neighbours, and to about 0.03 electron. In our tests an imbalance of under 0.2 electron followed the gradient poorly.", "The remaining notes are on the crystal's structure and ground state.", "Another structure of this formula, one from the Materials Project in space group P3m1, lies 6 meV per atom below the crystal.", "At its size, the gap in r²SCAN+rVV10 is typically 20 to 40% too narrow, by our tests, and can be under half the real one."]}, "run_times": {"this_property": ["r²SCAN+rVV10 single point with electric field gradients (9 atoms, 288 k-points): 22 s on 4 vCPUs (AMD EPYC).", "r²SCAN+rVV10 single point (9 atoms, 288 k-points): 22 s on 4 vCPUs (AMD EPYC).", "Together these used 2.9 vCPU-minutes."]}}